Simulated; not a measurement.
{"subject": "Diffusion of one Ni adatom on monolayer 1T-PtSe₂", "series": ["Adatoms on monolayer 1T-PtSe₂, in which the adatom changes", "Ni adatoms on free-standing monolayers, in which the monolayer changes"], "substrate": "The cell has Pt₁₆Se₃₂ and one adatom, in 14.74 × 14.74 Å at 60°, and is 18.2 Å high. The sheet is free-standing, with no atom held, and its unstrained r²SCAN+rVV10 lattice constant is 3.684 Å. The clean slab was relaxed in each semilocal method, also from one random shake, which found nothing lower by over 0.02 eV.", "method": {"r²SCAN+rVV10": "Plane-wave PAW in the DFT code, with a cutoff of 570 eV (the middle of a smooth one), 2 × 2 k-points centred on Γ, Gaussian smearing of 0.01 eV extrapolated to zero, and a dipole correction. Spin is collinear, with a free moment. Each site and saddle is converged to 0.03 eV/Å on DFT's own forces, and each saddle's DFT curvature along its path is negative or nearly zero, unless a doubt says otherwise. Forces had an SCF tolerance of 1e-6 eV an atom, which is looser than the default. Each energy had the default, and the program's search for lower electronic states.", "rev-vdW-DF2": "Converged in the same way at its own lattice constant (+0.9%), with a cutoff of 420 eV. Its points began at r²SCAN+rVV10's, and it had no search of its own for other sites or paths.", "PBEsol": "Converged in the same way at its own lattice constant (+0.4%), with a cutoff of 420 eV. Its points began at r²SCAN+rVV10's, and it had no search of its own for other sites or paths.", "HSE06+D3(BJ)": "Single points on r²SCAN+rVV10's structures, at 420 eV, with the search for lower electronic states. D3 has its published weights, under which its coefficients can jump along a path, so the barriers are HSE06's without it. Only each route's highest saddle was repeated.", "search": "The learned potential PET-OMat-S v1.0.0, corrected to this case's 38 r²SCAN+rVV10 points, proposed the structures. From 8 unlike places it found 4 sites and traced 3 paths between sites. Exchange with the surface's atoms isn't covered. Every energy here is DFT's, but which sites a saddle joins, and the stability of each point in other directions, rest on that corrected potential.", "left_out": "The energies have no zero-point or thermal part, and no spin–orbit coupling. The cell is neutral, and the surface has no defects but those named."}, "known_errors": ["Against 87 measured barriers on flat faces, mostly of metals, r²SCAN+rVV10's median error is 26% (0.08 eV), more often too high than too low, which misses our mark of 20%. Between cases that share an adatom or a substrate and differ by over 0.1 eV, it has the right order in 169 of 186 pairs, with a mean error of 47% of the mean difference. The measurements have errors too, and those of different laboratories sometimes differ severalfold. Only 9 of them aren't on metals (Ge(001), Si(001), TiO2(110), graphene), and there the median error is 31% (0.09 eV), or 26% in PBEsol.", "Against 26 measured adsorption energies of metal atoms, nearly all on metals, r²SCAN+rVV10's median error is 26% (0.53 eV; always guessing the measured median gives 15%), and it binds too strongly in 21. That misses our mark of 10%.", "A harder search from other starts, begun on another potential, was made for 10 random cases of this sort. It changed 1 of 8 barriers by over 0.03 eV (+0.03 eV), and 1 more had a value in only one of the searches. Rearranged structures are only met by chance, and it met one over 0.1 eV below the usual search's lowest in none of those cases. In one its lowest site was 0.4 eV (15%) higher.", "In 5 random cases on sheets, a wider cell changed barriers by a mean of 0.01 eV (2% of their mean size) and at most 0.02 eV, and adsorption energies by a mean of 0.03 eV (1% of their mean size) and at most 0.08 eV. In 1 case the larger cell gave no barrier."], "meanings": "An adsorption energy is from the clean slab and the free atom, and is negative where the atom binds. A barrier for hopping is the highest saddle on the lowest route that was found from the adatom's lowest site to a copy of it, less that site's energy. A structure counts as rearranged, and not as a site, if an atom of the slab has left its place, or if the adatom lies over 2 Å below where it would touch the slab from above (by covalent radii).", "doubts": ["Some of these results are doubtful; see the notes after them."], "energies_eV": {"barrier for hopping, in the easiest direction": {"r²SCAN+rVV10": 0.423, "rev-vdW-DF2": 0.357, "PBEsol": 0.494, "HSE06": 0.111}, "adsorption energy": {"r²SCAN+rVV10": -2.711, "rev-vdW-DF2": -2.95, "PBEsol": -3.568, "HSE06+D3(BJ)": -1.62}}, "agreement_between_methods": ["The barrier for hopping spans 0.383 eV among these 4 methods, or 111% of their mean size.", "The adsorption energy spans 1.948 eV among these 4 methods, or 72% of their mean size.", "They agree on the sign of each energy that more than one of them gives."], "rates_per_second": {"about": "At 25, 100, 250 and 400 °C, for crossing one copy of that saddle from the site that its barrier counts from, by transition-state theory with no tunnelling or recrossing. Every method takes r²SCAN+rVV10's prefactors, which treat the adatom alone, on a held slab, as a quantum harmonic oscillator. The prefactors haven't been checked against measurements, and an error of 0.1 eV in a barrier changes a rate 49-fold at 25 °C and 5.6-fold at 400 °C.", "hopping, in the easiest direction": {"prefactor": "5.2e12, 5.2e12, 5.1e12, 5.1e12 (from vibrations of 3.8, 7.1 and 7.1 THz at the site, and 5.1 and 7.4 THz across the saddle)", "note": "The barrier is under 3 kT from 250 °C in HSE06. The motion is then no longer by separate hops, and the rate is only a scale.", "r²SCAN+rVV10": "3.7e5, 1.0e7, 4.3e8, 3.5e9", "rev-vdW-DF2": "4.8e6, 7.8e7, 1.9e9, 1.1e10", "PBEsol": "2.3e4, 1.1e6, 8.9e7, 1.0e9", "HSE06": "6.9e10, 1.6e11, 4.3e11, 7.5e11", "fastest_over_slowest": "3.0e6, 1.5e5, 4.9e3, 7.4e2"}}, "routes_in_r²SCAN+rVV10": {"barrier for hopping, in the easiest direction": "Routes of this height span the whole plane. On the corrected potential one of them has 2 moves, of 2.0 and 2.0 Å, and advances by (3.7, 0.0) Å."}, "sites_and_saddles_in_r²SCAN+rVV10": {"lowest site": {"place": "the site above a chalcogen of the lower plane", "nearest_neighbours_A": "3 Se at 2.24, 3 Pt at 2.63", "height_over_the_clean_slab's_outermost_atom_A": 0.22, "most_displaced_atom_of_the_slab": "Se, by 0.22 Å", "adatom's_Bader_charge_e": 0.38, "adatom's_Hirshfeld_moment_muB": 0.0, "highest_filled_and_lowest_empty_level_at_the_sampled_k_points_from_the_vacuum_eV": {"r²SCAN+rVV10": [-5.21, -4.69], "HSE06+D3(BJ)": [-5.37, -4.46]}, "atoms_around_the_adatom_A": "Ni 0.00 0.00 0.00; Se 1.94 -1.12 -0.04; Se -1.94 -1.12 -0.04; Se 0.00 2.24 -0.04; Pt 0.00 -2.18 -1.47; Pt 1.89 1.09 -1.47; Pt -1.89 1.09 -1.47; Se 0.00 0.00 -2.72"}, "saddle of the hop": {"energy_over_the_lowest_site_eV": 0.423, "place": "0.7 Å from the site above a chalcogen of the lower plane", "nearest_neighbours_A": "2 Se at 2.18, 1 Pt at 2.67", "height_over_the_clean_slab's_outermost_atom_A": 0.99, "most_displaced_atom_of_the_slab": "Se, by 0.19 Å", "adatom's_Bader_charge_e": 0.33, "adatom's_Hirshfeld_moment_muB": 0.0, "highest_filled_and_lowest_empty_level_at_the_sampled_k_points_from_the_vacuum_eV": {"r²SCAN+rVV10": [-5.18, -4.65], "HSE06+D3(BJ)": [-4.66, -4.51]}, "adatom's_rough_share_of_the_motion_along_the_path": 0.88, "atoms_around_the_adatom_A": "Ni 0.00 0.00 0.00; Se -1.20 -1.58 -0.90; Se 0.76 1.83 -0.90; Pt -1.23 0.71 -2.25; Se 2.36 -1.36 -0.97; Pt 0.60 -2.50 -2.34; Pt 2.47 0.73 -2.34; Se 0.58 -0.33 -3.62; Se -3.08 1.78 -0.96"}, "other site 1": {"energy_over_the_lowest_site_eV": 0.028, "place": "0.4 Å from the site above Pt", "nearest_neighbours_A": "1 Se at 2.19, 1 Pt at 2.41, 2 Se at 2.46", "height_over_the_clean_slab's_outermost_atom_A": 0.79, "most_displaced_atom_of_the_slab": "Se, by 0.60 Å", "adatom's_Bader_charge_e": 0.39, "adatom's_Hirshfeld_moment_muB": 0.52, "highest_filled_and_lowest_empty_level_at_the_sampled_k_points_from_the_vacuum_eV": {"r²SCAN+rVV10": [-5.22, -4.72]}, "atoms_around_the_adatom_A": "Ni 0.00 0.00 0.00; Se 1.87 1.08 -0.39; Pt -0.49 -0.28 -2.34; Se -0.40 -2.28 -0.85; Se -2.17 0.79 -0.85; Pt 3.34 -0.20 -2.02; Pt 1.50 2.99 -2.02; Se -0.31 1.94 -3.42; Se 1.52 -1.24 -3.42; Se 3.32 -2.35 -0.75; Se -0.37 4.05 -0.75"}}, "clean_surface": {"band_edges_on_a_Γ_centred_3x3_mesh_from_the_vacuum_eV": {"r²SCAN+rVV10": [-5.95, -4.36], "HSE06+D3(BJ)": [-6.08, -4.12]}, "the_same_at_the_k_points_of_the_adatom's_runs,_which_can_miss_the_edges": {"r²SCAN+rVV10": [-5.95, -4.35], "HSE06+D3(BJ)": [-6.08, -4.12]}}, "free_atom": {"moment_muB": {"r²SCAN+rVV10": 2.0, "rev-vdW-DF2": 2.0, "PBEsol": 2.0, "HSE06+D3(BJ)": 2.0}}, "notes_on_the_results": {"doubts": ["For the free atom, the program warned in rev-vdW-DF2 of unfinished search."]}, "run_times": ["r²SCAN+rVV10 scan of a sheet's lattice constant in the DFT code (3 atoms): 21 s on 8 vCPUs (AMD EPYC).", "r²SCAN+rVV10 relaxation of a clean slab (48 atoms): 189 s on 16 vCPUs (AMD EPYC).", "search for sites and paths on the learned potential PET-OMat-S v1.0.0 (49 atoms): 129 s on 8 vCPUs (Intel Xeon).", "r²SCAN+rVV10 single points that steer the search in the DFT code, 9 runs (49 atoms): 14 to 29 s each on one H100.", "search for sites and paths on the learned potential PET-OMat-S v1.0.0, corrected to the DFT points so far, 4 runs (49 atoms): 80 to 2,532 s each on 8 vCPUs (AMD EPYC, Intel Xeon).", "r²SCAN+rVV10 points that settle a minimum, and its search for lower states, in the DFT code, 2 runs (49 atoms): 46 to 51 s each on one H100.", "r²SCAN+rVV10 points that settle a saddle, and its search for lower states, in the DFT code, 3 runs (49 atoms): 43 to 73 s each on one H100.", "r²SCAN+rVV10 single point of a clean slab, with the search for lower states, in the DFT code (48 atoms): 529 s on 16 vCPUs (Intel Xeon).", "r²SCAN+rVV10 states of a free atom in the DFT code (1 atoms): 123 s on 8 vCPUs (AMD EPYC).", "r²SCAN+rVV10 single point of a clean slab, for its band edges, in the DFT code (48 atoms): 19 s on 32 vCPUs (Intel Xeon).", "r²SCAN+rVV10 single points for the adatom's vibrations in the DFT code, 2 runs (49 atoms): 23 to 28 s each on one H100.", "rev-vdW-DF2 scan of a sheet's lattice constant in the DFT code (3 atoms): 20 s on 8 vCPUs (AMD EPYC).", "rev-vdW-DF2 relaxation of a clean slab, 2 runs (48 atoms): 35 to 145 s each on 16 vCPUs (Intel Xeon, Intel Xeon Platinum 8488C).", "rev-vdW-DF2 single point of a clean slab, with the search for lower states, in the DFT code (48 atoms): 95 s on 16 vCPUs (Intel Xeon).", "rev-vdW-DF2 states of a free atom in the DFT code (1 atoms): 288 s on 8 vCPUs (AMD EPYC).", "rev-vdW-DF2 points that settle a minimum, and its search for lower states, in the DFT code, 2 runs (49 atoms): 33 to 35 s each on one H100.", "rev-vdW-DF2 points that settle a saddle, and its search for lower states, in the DFT code (49 atoms): 34 s on one H100.", "PBEsol scan of a sheet's lattice constant in the DFT code (3 atoms): 13 s on 8 vCPUs (AMD EPYC).", "PBEsol relaxation of a clean slab, 2 runs (48 atoms): 21 to 378 s each on 16 vCPUs (AMD EPYC, Intel Xeon).", "PBEsol single point of a clean slab, with the search for lower states, in the DFT code (48 atoms): 104 s on 16 vCPUs (Intel Xeon).", "PBEsol states of a free atom in the DFT code (1 atoms): 58 s on 8 vCPUs (AMD EPYC).", "PBEsol points that settle a minimum, and its search for lower states, in the DFT code, 2 runs (49 atoms): 36 to 49 s each on one H100.", "PBEsol points that settle a saddle, and its search for lower states, in the DFT code (49 atoms): 26 s on one H100.", "HSE06+D3(BJ) single point of a clean slab, with the search for lower states, in the DFT code (48 atoms): 36 s on one H100.", "HSE06+D3(BJ) states of a free atom in the DFT code (1 atoms): 130 s on 8 vCPUs (AMD EPYC).", "HSE06+D3(BJ) single point of a clean slab, for its band edges, in the DFT code (48 atoms): 9 s on one H100.", "HSE06+D3(BJ) single points, with the search for lower states, in the DFT code (49 atoms): 119 s on one H100."]}